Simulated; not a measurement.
{"formula": "Cu5Si", "space_group": "P-62m", "property": "surface energy and work function", "of": {"face": "(0 0 0 1)", "terminations": ["Cu2Si, with 3 Cu at 2.06 Å beneath it as cut", "3 Cu, with Cu2Si at 2.06 Å beneath it as cut"]}, "method": {"name": "r²SCAN on a slab", "program": "dft", "known_error": "In our r²SCAN tests, work functions were 0.2 eV too low on average and up to 0.7 (37 faces of 16 crystals), and five elements' mean surface energies within 21% of measurement; compounds' are untested."}, "notes": ["The surface stress is rough: in our test on one face of a metal, it went from 0.8 to 1.9 N/m with the mesh and the thickness.", "The cut breaks 35.8 Cu–Cu (2.54 Å) and 17.9 Cu–Si (2.51 Å) bonds per nm², for the two new faces together.", "The slab's two sides differ, so its energy and stress are their means, and any pair of numbers is in the order of the terminations.", "The slab is bare and stoichiometric. A learned potential (PET-OMat) chose its cut and starting positions, from which r²SCAN relaxed it, with its middle held. A reconstruction may have been missed, and no other thickness was tried."], "structure": {"cell": {"a": 4.401, "c": 4.119}, "sites": [["Cu", "2c", "1/3", "2/3", 0], ["Cu", "3g", 0.3264, 0, 0.5], ["Si", "1a", 0, 0, 0]], "relaxed_in": "r²SCAN", "starting_structure": "a calculated one from the Alexandria database", "slab": {"atoms": 24, "thickness_A": 16.5, "surface_cell": {"a": 4.4, "b": 4.4, "gamma": 120.0}}}, "values": {"mean_surface_energy_J_per_m2": 1.41, "work_function_eV": [4.82, 5.05], "mean_tensile_surface_stress_averaged_over_directions_N_per_m": 3.1, "outer_atoms_move_out_from_slab_middle_A": [{"Cu": 0.03, "Si": 0.0}, {"Cu": -0.01}]}, "ground_state": {"method": "r²SCAN", "program": "dft", "energy_above_hull_meV_per_atom": 15, "magnetic_order": "none"}, "run_times": {"this_property": ["The learned potential PET-OMat, first guess at the structure, which DFT may not use (6 atoms): 13 s on 4 vCPUs (AMD EPYC).", "The learned potential PET-OMat, screening and relaxations of candidate slabs, 3 runs (at most 112 atoms): from 29 s (1 face) to 2.7 min (13 faces) on 16 vCPUs, summing to 3.9 min.", "r²SCAN relaxation in a fixed cell (24 atoms, 81 k-points, cell with vacuum, 5 steps): 52 s on 4 vCPUs (AMD EPYC 9R45).", "r²SCAN single point, 4 runs: from 9 s (6 atoms, 2,704 k-points) to 91 s (12 atoms, 1,764 k-points) on 4 vCPUs, summing to 4.0 min.", "r²SCAN relaxation in a fixed cell, 3 runs (cell with vacuum, 4 steps): from 50 s (30 atoms, 45 k-points) to 2.4 min (48 atoms, 45 k-points) on 16 vCPUs (Intel Xeon), summing to 4.3 min.", "r²SCAN single point, 3 runs (cell with vacuum): from 87 s (24 atoms, 182 k-points) to 2.9 min (48 atoms, 98 k-points) on 16 vCPUs (Intel Xeon), summing to 6.1 min.", "r²SCAN single point (6 atoms, 3,276 k-points): 2.6 min on 4 vCPUs (Intel Xeon).", "Together these used 4.3 vCPU-hours.", "These runs were for 4 cuts of its faces together."]}}